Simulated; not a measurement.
{"formula": "Sc7SbS5", "space_group": "Cmcm", "property": "Mössbauer parameters", "of": {"nucleus": "121Sb"}, "method": {"name": "r²SCAN", "program": "dft", "known_error": "In our tests its isomer shifts missed 16 measured ones by 0.5 mm/s on average, and its quadrupole couplings missed 83 measured ones of various elements, three of them Sb's, by 10% in the median."}, "notes": ["The parameters are for atoms at rest. Velocities are for the γ ray of 37.13 keV. The coupling is eQVzz, for the ground level's tabulated quadrupole moment Q of −543 mb (Stone, IAEA, INDC(NDS)-0833, 2021).", "The isomer shift is against InSb, from the density at the nucleus by a straight line that is fitted to the measured shifts of 16 sites. In our tests that line put InSb itself at +0.47 mm/s, and not at zero. How well it ranks similar crystals hasn't been tested.", "Spin–orbit coupling is left out, which can move the gradients at and beside Sb. In our tests it moved some heavy elements' by next to nothing, and Bi's in Bi₂Se₃ by over half."], "structure": {"cell": {"a": 3.745, "b": 12.142, "c": 21.814}, "sites": [["Sc", "4c", 0, 0.4832, 0.25], ["Sc", "8f", 0, 0.0955, 0.6143], ["Sc", "8f", 0, 0.1755, 0.1735], ["Sc", "8f", 0, 0.3602, 0.5364], ["Sb", "4c", 0, 0.803, 0.25], ["S", "4a", 0, 0, 0], ["S", "8f", 0, 0.2747, 0.0716], ["S", "8f", 0, 0.4555, 0.6403]], "relaxed_in": "r²SCAN", "starting_structure": "a calculated one from the Alexandria database"}, "values": {"sites": {"Sb": {"isomer_shift_mm_per_s": 1.78, "quadrupole_coupling_mm_per_s": 4.83, "Vzz_1e21_V_per_m2": -11.0, "asymmetry": 0.71, "Vzz_axis": "along a"}}}, "ground_state": {"method": "r²SCAN", "program": "dft", "energy_above_hull_meV_per_atom": 17, "magnetic_order": "none"}, "notes_on_the_results": {"notes": ["By Löwdin's projections, Sb's valence shell holds 1.55 s and 4.06 p electrons, of which the p orbital along the axis of Vzz holds 1.36 electrons, and the two across it 1.35 each on average. These counts move charge from anions to cations, so they compare only between sites with like neighbours, and to about 0.03 electron. In our tests an imbalance of under 0.2 electron followed the gradient poorly. In a few test crystals an s electron was worth about −19 mm/s of shift, and a p electron +1."]}, "run_times": {"this_property": ["r²SCAN single point with electric field gradients, 2 runs (26 atoms): 18 s (108 k-points) and 32 s (300 k-points) on 16 vCPUs (AMD EPYC).", "r²SCAN single point (26 atoms, 216 k-points): 44 s on 16 vCPUs (AMD EPYC).", "Together these used 25 vCPU-minutes."]}}